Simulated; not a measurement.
{"formula": "Cs2NaFeH6", "space_group": "P-3m1", "property": "Bader charges", "method": {"name": "r²SCAN, with Bader's analysis of the density", "program": "our DFT code", "known_error": "In our tests on over 100 crystals, our DFT code's and VASP's mean charges of an element differed by 0.01 e in the median, and by about 0.3 e at most, in perchlorates, where our DFT code's match a calculation with all the electrons."}, "notes": ["A Bader charge is not an oxidation state: in a salt it's usually smaller, and in an alloy it also counts how the atoms share the space.", "Our own script averages the atoms' charges, and gives any maximum of the density on a bond between two like atoms of a non-metal or metalloid to those atoms.", "The remaining notes are on the crystal's structure and ground state.", "r²SCAN can choose the wrong magnetic order, or give one to a crystal that really has none.", "r²SCAN puts the magnetic metals Cr, Fe and Co too low in energy beside many of their compounds, so this crystal's energy above the hull may be too high."], "caution": "The crystal's structure or ground state is in some doubt; see the notes after the results.", "values": {"mean_charges_e": {"Cs": 0.8, "Na": 0.82, "Fe": 0.71, "H": -0.52}, "mean_basin_volumes_Å3": {"Cs": 42.2, "Na": 10.3, "Fe": 11.5, "H": 12.9}}, "structure": {"cell": {"a": 6.245, "c": 5.502}, "sites": [["Cs", "2d", "1/3", "2/3", 0.2948], ["Na", "1a", 0, 0, 0], ["Fe", "1b", 0, 0, 0.5], ["H", "6i", 0.1223, 0.8777, 0.6706]], "relaxed_in": "r²SCAN", "starting_structure": "a guess, made by putting other elements into another crystal's structure, and relaxing or resizing it with learned potentials"}, "ground_state": {"method": "r²SCAN", "program": "our DFT code", "energy_above_hull_meV_per_atom": 1, "magnetic_order": "antiferromagnetic", "kind_of_order_is_decided_in_this_method": false}, "notes_on_the_results": {"notes": ["The remaining notes are on the crystal's structure and ground state.", "The magnetic order is undecided, since the lowest states are too close to rank with confidence.", "In its magnetic order, a distortion strains the crystal by up to 0.3% and shifts atoms by up to 0.04 Å, which is averaged out in the structure that is given.", "Without a U, the gap in r²SCAN of a compound with moments on an open d shell can be several times too narrow."]}, "run_times": {"this_property": ["Our DFT code, r²SCAN single point with Bader charges (20 atoms, 96 k-points, spin-polarised): 8 s on 16 vCPUs (AMD EPYC)."]}}